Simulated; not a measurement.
{"formula": "Mg2NiIr5B2", "space_group": "P4/mbm", "property": "electric field gradients and quadrupole couplings", "method": {"name": "r²SCAN", "program": "our DFT code", "known_error": "In our tests on 74 crystals, none a known magnet or with a U, 83 quadrupole couplings lay typically 10% from the measured ones, but small ones can be far off, and in four salts with nearly degenerate d orbitals Fe's Mössbauer splittings were mostly 1.6 to 3 times too large."}, "notes": ["The gradients are for atoms at rest. Vzz is the tensor's principal value of largest size. A coupling is the size of eQVzz/h, for the isotope's tabulated quadrupole moment Q (Stone, IAEA, INDC(NDS)-0833, 2021). A site's number counts its element's sites in the structure's order. The gradients are calculated with harder PAW data than usual, which can change the gradients at elements other than Ir by about a tenth.", "Spin–orbit coupling is left out, which can move the gradients at and beside Ir. In our tests it moved some heavy elements' by next to nothing, and Bi's in Bi₂Se₃ by over half.", "The remaining notes are on the crystal's structure and ground state.", "r²SCAN can give a metal moments that are too large, or that the real one lacks, and can choose the wrong order."], "caution": "Some of these results are doubtful; see the notes after them.", "structure": {"cell": {"a": 9.326, "c": 2.904}, "sites": [["Mg", "4g", 0.1765, 0.6765, 0], ["Ni", "2a", 0, 0, 0], ["Ir", "2c", 0, 0.5, 0.5], ["Ir", "8j", 0.071, 0.2128, 0.5], ["B", "4g", 0.3729, 0.8729, 0]], "relaxed_in": "r²SCAN", "starting_structure": "a calculated one from the Materials Project"}, "values": {"sites": {"Mg": {"Vzz_1e21_V_per_m2": -0.44, "asymmetry": 0.34, "isotope": "25Mg", "quadrupole_coupling_size_MHz": 2.13, "highest_NQR_line_MHz": 0.626}, "Ni": {"Vzz_1e21_V_per_m2": 3.61, "asymmetry": 0.22, "isotope": "61Ni", "quadrupole_coupling_size_MHz": 14.1, "highest_NQR_line_MHz": 7.13}, "B": {"Vzz_1e21_V_per_m2": 0.4, "asymmetry": 0.04, "isotope": "11B", "quadrupole_coupling_size_MHz": 0.389, "highest_NQR_line_MHz": 0.195}}}, "ground_state": {"method": "r²SCAN", "program": "our DFT code", "energy_above_hull_meV_per_atom": 0, "magnetic_order": "antiferromagnetic", "kind_of_order_is_decided_in_this_method": false}, "notes_on_the_results": {"notes": ["At Ir1, a coarser mesh of k-points changes the gradient by 9%.", "At Ir2, a coarser mesh of k-points changes the gradient by 17%.", "By Löwdin's projections, Ir1's d orbitals hold 8.05 electrons, and dxy + dx²−y² − (dxz + dyz)/2 − dz² is +0.33, with z along the axis of Vzz; Ir2's d orbitals hold 8.12 electrons, and dxy + dx²−y² − (dxz + dyz)/2 − dz² is −0.35, with z along the axis of Vzz. These counts move charge from anions to cations, so they compare only between sites with like neighbours, and to about 0.03 electron. A positive imbalance makes Vzz more positive, but uneven p orbitals, which aren't counted, often outweigh it.", "The gradient at Ni, Ir1 and Ir2 is less sure than the known error says. In our repeats of gradients over 0.3 × 10²¹ V/m² that passed our other checks, our DFT code's and VASP's sizes differed by over a quarter at 17 of 48 sites of Ni and 12 of 44 of Ir, against 4% of all others.", "At Mg, Ni and B, a coarser mesh of k-points may change the gradient by up to a quarter, or by 0.04 × 10²¹ V/m² where it is small.", "The gradients are those of the magnetic state, whose order, uneven filling of the orbitals or slight distortion can give a site a gradient or an asymmetry that the structure's symmetry forbids. Where it makes a site's atoms differ, the largest is given. Vzz runs from +8.72 to +8.99 at Ir2 and from +0.38 to +0.40 at B. An NQR line leaves out the hyperfine field of that order, which would split it.", "The remaining notes are on the crystal's structure and ground state.", "The magnetic order is undecided, since the lowest states are too close to rank with confidence."]}, "run_times": {"this_property": ["Our DFT code, r²SCAN single point with electric field gradients (40 atoms, 198 k-points, spin-polarised, 800 eV cutoff): 5.8 min on 32 vCPUs (AMD EPYC).", "Our DFT code, r²SCAN single point with electric field gradients (40 atoms, 126 k-points, spin-polarised, 800 eV cutoff): 14 min on 16 vCPUs (AMD EPYC).", "Our DFT code, r²SCAN single point (40 atoms, 176 k-points, spin-polarised): 2.7 min on 16 vCPUs (AMD EPYC).", "Together these used 7.4 vCPU-hours."]}}